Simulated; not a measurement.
{"formula": "Y2MnGe4O12", "space_group": "Cmme", "property": "infrared spectrum", "method": {"name": "r²SCAN+U (U = 1.7 eV on Mn), from the harmonic vibrations at Γ and the Born charges, with those charges from Berry phases, and with the electronic permittivity in HSE06", "program": "dft", "known_error": "In our tests of r²SCAN on 200 measured infrared and Raman lines of 41 crystals, half of the frequencies were within 1.6% and nine in ten within 7%, soft ones worst, but no intensity was compared with a measurement; none of those tests was on a magnet."}, "notes": ["In our tests HSE06's electronic permittivity was 5% below the measured one in MnO, and 7 to 25% below PBEsol+U's in four oxides.", "By symmetry, the optical modes are 13Ag + 12B1g + 13B2g + 13B3g, seen in Raman spectra alone; 17B1u + 15B2u + 15B3u, seen in infrared spectra alone; and 13Au, seen in neither.", "Only a few kinds of bond are examined in naming a mode's motion, so it may also stretch others.", "The lines are at their harmonic, transverse frequencies. Stability away from Γ wasn't calculated. Intensities are areas, averaged over directions and for a mole of the formula as it's written. A relative one has the largest as 100, and is null where symmetry forbids the line. Brackets give the direction of the field that is absorbed. Only the main shares of the kinetic energy are given.", "The remaining notes are on the crystal's structure and ground state.", "In our tests on oxides of divalent Mn or Ni, the gap in r²SCAN with a U was mostly too narrow, by up to 1.8 eV.", "r²SCAN+U can choose the wrong magnetic order, or give one to a crystal that really has none."], "caution": "The crystal's structure or ground state is in some doubt; see the notes after the results.", "structure": {"cell": {"a": 13.959, "b": 14.108, "c": 4.985}, "sites": [["Y", "4a", 0.25, 0, 0], ["Y", "4e", 0.25, 0.25, 0], ["Mn", "4c", 0, 0, 0], ["Ge", "16o", 0.1126, 0.1345, 0.4934], ["O", "8m", 0, 0.1323, 0.6619], ["O", "8n", 0.1242, 0.25, 0.3319], ["O", "16o", 0.1149, 0.0529, 0.2372], ["O", "16o", 0.1966, 0.1328, 0.7493]], "relaxed_in": "r²SCAN+U (U = 1.7 eV on Mn)", "starting_structure": "a calculated one from the Materials Project"}, "values": {"infrared_active_lines": 47, "strongest_line_cm-1": 769, "its_intensity_km_per_mol": 2363, "total_intensity_km_per_mol": 13066, "highest_polar_longitudinal_frequency_cm-1": 881, "lines": [{"frequency_cm-1": 64, "symmetry": "B2u (∥ b)", "relative_intensity": 0, "raman_active": false, "kinetic_energy": "Mn 85%"}, {"frequency_cm-1": 67, "symmetry": "B1u (∥ c)", "relative_intensity": 2, "raman_active": false, "kinetic_energy": "Mn 88%"}, {"frequency_cm-1": 88, "symmetry": "B1u (∥ c)", "relative_intensity": 0, "raman_active": false, "kinetic_energy": "Y 67%, O 16%"}, {"frequency_cm-1": 91, "symmetry": "B1g", "relative_intensity": null, "raman_active": true, "kinetic_energy": "O 52%, Y 32%, Ge 16%"}, {"frequency_cm-1": 95, "symmetry": "B3u (∥ a)", "relative_intensity": 0, "raman_active": false, "kinetic_energy": "Y 69%, Ge 19%"}, {"frequency_cm-1": 98, "symmetry": "B3g", "relative_intensity": null, "raman_active": true, "kinetic_energy": "Ge 64%, O 25%", "motion": "shifts Ge₄O₁₂ groups"}, {"frequency_cm-1": 102, "symmetry": "Au", "relative_intensity": null, "raman_active": false, "kinetic_energy": "Ge 67%, O 21%", "motion": "turns Ge₄O₁₂ groups"}, {"frequency_cm-1": 109, "symmetry": "B2g", "relative_intensity": null, "raman_active": true, "kinetic_energy": "Ge 67%, O 24%", "motion": "shifts Ge₄O₁₂ groups"}, {"frequency_cm-1": 111, "symmetry": "B3u (∥ a)", "relative_intensity": 3, "raman_active": false, "kinetic_energy": "Y 56%, O 28%, Ge 16%"}, {"frequency_cm-1": 118, "symmetry": "Au", "relative_intensity": null, "raman_active": false, "kinetic_energy": "Ge 67%, O 23%", "motion": "bends Ge₄O₁₂ groups"}, {"frequency_cm-1": 129, "symmetry": "B2u (∥ b)", "relative_intensity": 7, "raman_active": false, "kinetic_energy": "O 38%, Ge 30%, Mn 27%", "motion": "turns Ge₄O₁₂ groups"}, {"frequency_cm-1": 131, "symmetry": "B1g", "relative_intensity": null, "raman_active": true, "kinetic_energy": "Ge 75%, O 25%", "motion": "bends Ge₄O₁₂ groups"}, {"frequency_cm-1": 144, "symmetry": "B1u (∥ c)", "relative_intensity": 3, "raman_active": false, "kinetic_energy": "Y 64%, O 18%"}, {"frequency_cm-1": 148, "symmetry": "Ag", "relative_intensity": null, "raman_active": true, "kinetic_energy": "Ge 62%, O 38%", "motion": "shifts Ge₄O₁₂ groups"}, {"frequency_cm-1": 149, "symmetry": "Au", "relative_intensity": null, "raman_active": false, "kinetic_energy": "O 38%, Y 23%, Ge 22%", "motion": "bends Ge₄O₁₂ groups"}, {"frequency_cm-1": 150, "symmetry": "B1g", "relative_intensity": null, "raman_active": true, "kinetic_energy": "Ge 55%, Y 26%, O 18%"}, {"frequency_cm-1": 152, "symmetry": "B2u (∥ b)", "relative_intensity": 2, "raman_active": false, "kinetic_energy": "Y 58%, Ge 18%"}, {"frequency_cm-1": 152, "symmetry": "B3g", "relative_intensity": null, "raman_active": true, "kinetic_energy": "O 45%, Ge 28%, Y 26%"}, {"frequency_cm-1": 155, "symmetry": "B2g", "relative_intensity": null, "raman_active": true, "kinetic_energy": "O 54%, Ge 32%", "motion": "turns Ge₄O₁₂ groups"}, {"frequency_cm-1": 172, "symmetry": "B3u (∥ a)", "relative_intensity": 4, "raman_active": false, "kinetic_energy": "Mn 40%, Ge 23%, Y 21%"}, {"frequency_cm-1": 180, "symmetry": "B1g", "relative_intensity": null, "raman_active": true, "kinetic_energy": "O 46%, Ge 36%, Y 17%", "motion": "bends Ge₄O₁₂ groups"}, {"frequency_cm-1": 180, "symmetry": "B1u (∥ c)", "relative_intensity": 18, "raman_active": false, "kinetic_energy": "O 69%, Y 24%", "motion": "bends Ge₄O₁₂ groups"}, {"frequency_cm-1": 189, "symmetry": "B1u (∥ c)", "relative_intensity": 0, "raman_active": false, "kinetic_energy": "O 49%, Ge 23%, Y 19%", "motion": "bends Ge₄O₁₂ groups"}, {"frequency_cm-1": 192, "symmetry": "B1u (∥ c)", "relative_intensity": 3, "raman_active": false, "kinetic_energy": "Y 29%, O 27%, Ge 27%"}, {"frequency_cm-1": 200, "symmetry": "Ag", "relative_intensity": null, "raman_active": true, "kinetic_energy": "O 91%", "motion": "bends Ge₄O₁₂ groups"}, {"frequency_cm-1": 201, "symmetry": "B2u (∥ b)", "relative_intensity": 0, "raman_active": false, "kinetic_energy": "Ge 33%, O 27%, Mn 26%"}, {"frequency_cm-1": 202, "symmetry": "B2g", "relative_intensity": null, "raman_active": true, "kinetic_energy": "O 48%, Y 29%, Ge 23%", "motion": "bends Ge₄O₁₂ groups"}, {"frequency_cm-1": 204, "symmetry": "B3g", "relative_intensity": null, "raman_active": true, "kinetic_energy": "O 39%, Y 34%, Ge 28%"}, {"frequency_cm-1": 207, "symmetry": "B3u (∥ a)", "relative_intensity": 0, "raman_active": false, "kinetic_energy": "O 37%, Y 36%, Ge 24%"}, {"frequency_cm-1": 208, "symmetry": "Au", "relative_intensity": null, "raman_active": false, "kinetic_energy": "Mn 47%, Y 32%, O 16%"}, {"frequency_cm-1": 210, "symmetry": "B1u (∥ c)", "relative_intensity": 0, "raman_active": false, "kinetic_energy": "Mn 28%, O 27%, Ge 25%"}, {"frequency_cm-1": 211, "symmetry": "B2u (∥ b)", "relative_intensity": 10, "raman_active": false, "kinetic_energy": "O 57%, Ge 22%", "motion": "bends Ge₄O₁₂ groups"}, {"frequency_cm-1": 217, "symmetry": "Ag", "relative_intensity": null, "raman_active": true, "kinetic_energy": "Ge 55%, O 45%", "motion": "bends Ge₄O₁₂ groups"}, {"frequency_cm-1": 225, "symmetry": "B3u (∥ a)", "relative_intensity": 9, "raman_active": false, "kinetic_energy": "O 66%, Ge 28%", "motion": "bends Ge₄O₁₂ groups"}, {"frequency_cm-1": 228, "symmetry": "B3g", "relative_intensity": null, "raman_active": true, "kinetic_energy": "O 79%", "motion": "bends Ge₄O₁₂ groups"}, {"frequency_cm-1": 236, "symmetry": "B1u (∥ c)", "relative_intensity": 12, "raman_active": false, "kinetic_energy": "O 63%, Y 19%", "motion": "bends Ge₄O₁₂ groups"}, {"frequency_cm-1": 241, "symmetry": "B3u (∥ a)", "relative_intensity": 2, "raman_active": false, "kinetic_energy": "Y 44%, O 19%, Ge 19%"}, {"frequency_cm-1": 242, "symmetry": "B2g", "relative_intensity": null, "raman_active": true, "kinetic_energy": "O 50%, Y 26%, Ge 24%"}, {"frequency_cm-1": 247, "symmetry": "B2u (∥ b)", "relative_intensity": 15, "raman_active": false, "kinetic_energy": "O 55%, Y 19%, Ge 18%", "motion": "bends Ge₄O₁₂ groups"}, {"frequency_cm-1": 248, "symmetry": "B1g", "relative_intensity": null, "raman_active": true, "kinetic_energy": "Ge 52%, O 28%, Y 20%", "motion": "bends Ge₄O₁₂ groups"}, {"frequency_cm-1": 257, "symmetry": "Au", "relative_intensity": null, "raman_active": false, "kinetic_energy": "Ge 58%, O 42%", "motion": "bends Ge₄O₁₂ groups"}, {"frequency_cm-1": 260, "symmetry": "B3g", "relative_intensity": null, "raman_active": true, "kinetic_energy": "Ge 65%, O 35%", "motion": "bends Ge₄O₁₂ groups"}, {"frequency_cm-1": 265, "symmetry": "B2g", "relative_intensity": null, "raman_active": true, "kinetic_energy": "Ge 61%, O 24%, Y 16%", "motion": "bends Ge₄O₁₂ groups"}, {"frequency_cm-1": 266, "symmetry": "B1g", "relative_intensity": null, "raman_active": true, "kinetic_energy": "O 76%, Ge 19%", "motion": "bends Ge₄O₁₂ groups"}, {"frequency_cm-1": 271, "symmetry": "Ag", "relative_intensity": null, "raman_active": true, "kinetic_energy": "O 86%", "motion": "bends Ge₄O₁₂ groups"}, {"frequency_cm-1": 274, "symmetry": "B2u (∥ b)", "relative_intensity": 6, "raman_active": false, "kinetic_energy": "O 47%, Y 31%"}, {"frequency_cm-1": 276, "symmetry": "B3u (∥ a)", "relative_intensity": 15, "raman_active": false, "kinetic_energy": "O 66%, Y 19%", "motion": "bends Ge₄O₁₂ groups"}, {"frequency_cm-1": 279, "symmetry": "B3g", "relative_intensity": null, "raman_active": true, "kinetic_energy": "O 68%, Ge 19%", "motion": "bends Ge₄O₁₂ groups"}, {"frequency_cm-1": 287, "symmetry": "B2u (∥ b)", "relative_intensity": 18, "raman_active": false, "kinetic_energy": "O 60%, Ge 28%", "motion": "bends Ge₄O₁₂ groups"}, {"frequency_cm-1": 288, "symmetry": "B1u (∥ c)", "relative_intensity": 1, "raman_active": false, "kinetic_energy": "O 94%", "motion": "bends Ge₄O₁₂ groups"}, {"frequency_cm-1": 299, "symmetry": "B2g", "relative_intensity": null, "raman_active": true, "kinetic_energy": "O 77%, Ge 21%", "motion": "bends Ge₄O₁₂ groups"}, {"frequency_cm-1": 300, "symmetry": "Ag", "relative_intensity": null, "raman_active": true, "kinetic_energy": "O 55%, Ge 45%", "motion": "bends Ge₄O₁₂ groups"}, {"frequency_cm-1": 301, "symmetry": "Au", "relative_intensity": null, "raman_active": false, "kinetic_energy": "O 40%, Ge 23%, Mn 19%"}, {"frequency_cm-1": 302, "symmetry": "Ag", "relative_intensity": null, "raman_active": true, "kinetic_energy": "O 81%, Ge 19%", "motion": "bends Ge₄O₁₂ groups"}, {"frequency_cm-1": 311, "symmetry": "B3u (∥ a)", "relative_intensity": 7, "raman_active": false, "kinetic_energy": "O 67%, Ge 22%", "motion": "bends Ge₄O₁₂ groups"}, {"frequency_cm-1": 319, "symmetry": "B3g", "relative_intensity": null, "raman_active": true, "kinetic_energy": "O 87%", "motion": "bends Ge₄O₁₂ groups"}, {"frequency_cm-1": 320, "symmetry": "B1u (∥ c)", "relative_intensity": 7, "raman_active": false, "kinetic_energy": "Ge 51%, O 27%", "motion": "bends Ge₄O₁₂ groups"}, {"frequency_cm-1": 324, "symmetry": "B2g", "relative_intensity": null, "raman_active": true, "kinetic_energy": "O 93%", "motion": "bends Ge₄O₁₂ groups"}, {"frequency_cm-1": 325, "symmetry": "B2u (∥ b)", "relative_intensity": 1, "raman_active": false, "kinetic_energy": "O 61%, Ge 21%", "motion": "bends Ge₄O₁₂ groups"}, {"frequency_cm-1": 329, "symmetry": "B3u (∥ a)", "relative_intensity": 9, "raman_active": false, "kinetic_energy": "O 50%, Ge 31%", "motion": "bends Ge₄O₁₂ groups"}, {"frequency_cm-1": 336, "symmetry": "Au", "relative_intensity": null, "raman_active": false, "kinetic_energy": "O 87%", "motion": "bends Ge₄O₁₂ groups"}, {"frequency_cm-1": 354, "symmetry": "Au", "relative_intensity": null, "raman_active": false, "kinetic_energy": "O 87%", "motion": "bends Ge₄O₁₂ groups"}, {"frequency_cm-1": 355, "symmetry": "B1g", "relative_intensity": null, "raman_active": true, "kinetic_energy": "O 97%", "motion": "bends Ge₄O₁₂ groups"}, {"frequency_cm-1": 381, "symmetry": "B1u (∥ c)", "relative_intensity": 0, "raman_active": false, "kinetic_energy": "O 93%", "motion": "bends Ge₄O₁₂ groups"}, {"frequency_cm-1": 385, "symmetry": "B3u (∥ a)", "relative_intensity": 47, "raman_active": false, "kinetic_energy": "O 86%", "motion": "bends Ge₄O₁₂ groups"}, {"frequency_cm-1": 395, "symmetry": "B2g", "relative_intensity": null, "raman_active": true, "kinetic_energy": "O 87%", "motion": "bends Ge₄O₁₂ groups"}, {"frequency_cm-1": 395, "symmetry": "B1g", "relative_intensity": null, "raman_active": true, "kinetic_energy": "O 97%", "motion": "bends Ge₄O₁₂ groups"}, {"frequency_cm-1": 398, "symmetry": "B2u (∥ b)", "relative_intensity": 42, "raman_active": false, "kinetic_energy": "O 89%", "motion": "bends Ge₄O₁₂ groups"}, {"frequency_cm-1": 410, "symmetry": "B3g", "relative_intensity": null, "raman_active": true, "kinetic_energy": "O 91%", "motion": "bends Ge₄O₁₂ groups"}, {"frequency_cm-1": 415, "symmetry": "B1u (∥ c)", "relative_intensity": 1, "raman_active": false, "kinetic_energy": "O 82%", "motion": "bends Ge₄O₁₂ groups"}, {"frequency_cm-1": 416, "symmetry": "Ag", "relative_intensity": null, "raman_active": true, "kinetic_energy": "O 82%, Ge 18%", "motion": "bends Ge₄O₁₂ groups"}, {"frequency_cm-1": 421, "symmetry": "B1u (∥ c)", "relative_intensity": 0, "raman_active": false, "kinetic_energy": "O 71%, Ge 26%", "motion": "bends Ge₄O₁₂ groups"}, {"frequency_cm-1": 427, "symmetry": "B3u (∥ a)", "relative_intensity": 0, "raman_active": false, "kinetic_energy": "O 77%", "motion": "bends Ge₄O₁₂ groups"}, {"frequency_cm-1": 436, "symmetry": "B2u (∥ b)", "relative_intensity": 11, "raman_active": false, "kinetic_energy": "O 77%", "motion": "bends Ge₄O₁₂ groups"}, {"frequency_cm-1": 465, "symmetry": "Ag", "relative_intensity": null, "raman_active": true, "kinetic_energy": "O 93%", "motion": "bends Ge₄O₁₂ groups"}, {"frequency_cm-1": 475, "symmetry": "B3g", "relative_intensity": null, "raman_active": true, "kinetic_energy": "O 92%", "motion": "bends Ge₄O₁₂ groups"}, {"frequency_cm-1": 484, "symmetry": "B2g", "relative_intensity": null, "raman_active": true, "kinetic_energy": "O 97%", "motion": "bends Ge₄O₁₂ groups"}, {"frequency_cm-1": 497, "symmetry": "B3u (∥ a)", "relative_intensity": 6, "raman_active": false, "kinetic_energy": "O 85%", "motion": "stretches Ge–O"}, {"frequency_cm-1": 504, "symmetry": "B1u (∥ c)", "relative_intensity": 4, "raman_active": false, "kinetic_energy": "O 97%", "motion": "stretches Ge–O symmetrically"}, {"frequency_cm-1": 507, "symmetry": "Ag", "relative_intensity": null, "raman_active": true, "kinetic_energy": "O 98%", "motion": "stretches Ge–O symmetrically"}, {"frequency_cm-1": 519, "symmetry": "Au", "relative_intensity": null, "raman_active": false, "kinetic_energy": "O 87%", "motion": "bends Ge₄O₁₂ groups"}, {"frequency_cm-1": 519, "symmetry": "B2g", "relative_intensity": null, "raman_active": true, "kinetic_energy": "O 81%, Ge 19%", "motion": "stretches Ge–O"}, {"frequency_cm-1": 524, "symmetry": "Ag", "relative_intensity": null, "raman_active": true, "kinetic_energy": "O 89%", "motion": "bends Ge₄O₁₂ groups"}, {"frequency_cm-1": 525, "symmetry": "B3g", "relative_intensity": null, "raman_active": true, "kinetic_energy": "O 73%, Ge 27%", "motion": "stretches Ge–O"}, {"frequency_cm-1": 526, "symmetry": "B2u (∥ b)", "relative_intensity": 1, "raman_active": false, "kinetic_energy": "O 76%, Ge 23%", "motion": "stretches Ge–O"}, {"frequency_cm-1": 543, "symmetry": "Ag", "relative_intensity": null, "raman_active": true, "kinetic_energy": "O 66%, Ge 34%", "motion": "stretches Ge–O"}, {"frequency_cm-1": 546, "symmetry": "B1u (∥ c)", "relative_intensity": 24, "raman_active": false, "kinetic_energy": "O 68%, Ge 31%", "motion": "stretches Ge–O"}, {"frequency_cm-1": 690, "symmetry": "B1g", "relative_intensity": null, "raman_active": true, "kinetic_energy": "O 91%", "motion": "stretches Ge–O"}, {"frequency_cm-1": 706, "symmetry": "B2u (∥ b)", "relative_intensity": 62, "raman_active": false, "kinetic_energy": "O 90%", "motion": "stretches Ge–O"}, {"frequency_cm-1": 708, "symmetry": "B3g", "relative_intensity": null, "raman_active": true, "kinetic_energy": "O 89%", "motion": "stretches Ge–O"}, {"frequency_cm-1": 710, "symmetry": "Au", "relative_intensity": null, "raman_active": false, "kinetic_energy": "O 91%", "motion": "stretches Ge–O antisymmetrically"}, {"frequency_cm-1": 741, "symmetry": "B3u (∥ a)", "relative_intensity": 79, "raman_active": false, "kinetic_energy": "O 87%", "motion": "stretches Ge–O"}, {"frequency_cm-1": 749, "symmetry": "B1g", "relative_intensity": null, "raman_active": true, "kinetic_energy": "O 90%", "motion": "stretches Ge–O"}, {"frequency_cm-1": 761, "symmetry": "B2g", "relative_intensity": null, "raman_active": true, "kinetic_energy": "O 87%", "motion": "stretches Ge–O"}, {"frequency_cm-1": 769, "symmetry": "B1u (∥ c)", "relative_intensity": 100, "raman_active": false, "kinetic_energy": "O 79%, Ge 21%", "motion": "stretches Ge–O antisymmetrically"}, {"frequency_cm-1": 774, "symmetry": "B1g", "relative_intensity": null, "raman_active": true, "kinetic_energy": "O 80%, Ge 20%", "motion": "stretches Ge–O antisymmetrically"}, {"frequency_cm-1": 775, "symmetry": "Au", "relative_intensity": null, "raman_active": false, "kinetic_energy": "O 86%", "motion": "stretches Ge–O"}, {"frequency_cm-1": 782, "symmetry": "B2u (∥ b)", "relative_intensity": 11, "raman_active": false, "kinetic_energy": "O 83%, Ge 17%", "motion": "stretches Ge–O antisymmetrically"}, {"frequency_cm-1": 804, "symmetry": "B3u (∥ a)", "relative_intensity": 0, "raman_active": false, "kinetic_energy": "O 85%, Ge 15%", "motion": "stretches Ge–O"}, {"frequency_cm-1": 812, "symmetry": "B2u (∥ b)", "relative_intensity": 2, "raman_active": false, "kinetic_energy": "O 93%", "motion": "stretches Ge–O"}, {"frequency_cm-1": 814, "symmetry": "B3g", "relative_intensity": null, "raman_active": true, "kinetic_energy": "O 95%", "motion": "stretches Ge–O"}, {"frequency_cm-1": 815, "symmetry": "Au", "relative_intensity": null, "raman_active": false, "kinetic_energy": "O 89%", "motion": "stretches Ge–O"}, {"frequency_cm-1": 820, "symmetry": "B1u (∥ c)", "relative_intensity": 1, "raman_active": false, "kinetic_energy": "O 90%", "motion": "stretches Ge–O symmetrically"}, {"frequency_cm-1": 821, "symmetry": "B2g", "relative_intensity": null, "raman_active": true, "kinetic_energy": "O 86%", "motion": "stretches Ge–O antisymmetrically"}, {"frequency_cm-1": 823, "symmetry": "B3g", "relative_intensity": null, "raman_active": true, "kinetic_energy": "O 83%, Ge 17%", "motion": "stretches Ge–O antisymmetrically"}, {"frequency_cm-1": 825, "symmetry": "B1g", "relative_intensity": null, "raman_active": true, "kinetic_energy": "O 99%", "motion": "stretches Ge–O"}, {"frequency_cm-1": 829, "symmetry": "Ag", "relative_intensity": null, "raman_active": true, "kinetic_energy": "O 93%", "motion": "stretches Ge–O symmetrically"}, {"frequency_cm-1": 838, "symmetry": "Ag", "relative_intensity": null, "raman_active": true, "kinetic_energy": "O 84%, Ge 16%", "motion": "stretches Ge–O antisymmetrically"}, {"frequency_cm-1": 838, "symmetry": "B3u (∥ a)", "relative_intensity": 4, "raman_active": false, "kinetic_energy": "O 95%", "motion": "stretches Ge–O"}, {"frequency_cm-1": 838, "symmetry": "Au", "relative_intensity": null, "raman_active": false, "kinetic_energy": "O 92%", "motion": "stretches Ge–O"}, {"frequency_cm-1": 844, "symmetry": "B2g", "relative_intensity": null, "raman_active": true, "kinetic_energy": "O 92%", "motion": "stretches Ge–O"}]}, "ground_state": {"method": "r²SCAN+U", "program": "dft", "energy_above_hull_meV_per_atom": 6, "magnetic_order": "antiferromagnetic", "kind_of_order_is_decided_in_this_method": false}, "notes_on_the_results": {"notes": ["The Born charges, as means over directions and each element's atoms, are 3.92 for Y, 2.48 for Mn, 3.46 for Ge and −2.01 for O. A line's dipole needn't follow from the mean Born charges, since their principal values run from 3.11 to 4.46 for Y and from −2.96 to −1.18 for O.", "The remaining notes are on the crystal's structure and ground state.", "The magnetic order is undecided, since the lowest states are too close to rank with confidence.", "The gap depends on the order: in r²SCAN+U and on the same k-points, another state, with a net moment of 5.0 μB per formula unit, has a gap that is 0.06 eV narrower."]}, "run_times": {"this_property": ["r²SCAN+U finite-difference Γ-point phonons with their ground state (38 atoms, 40 k-points, spin-polarised): 39 min on 16 vCPUs (Intel Xeon).", "r²SCAN+U single point with Berry-phase polarisation, 33 runs (38 atoms, 54 k-points, spin-polarised): 24 s to 2.7 min each on 16 vCPUs, summing to 52 min.", "HSE06 single point (38 atoms, 8 k-points, spin-polarised): 29 s on 16 vCPUs (AMD EPYC).", "HSE06 DFPT permittivity and Born charges with their ground state (38 atoms, 8 k-points, further k-points of its own for the field's response, spin-polarised): 21 min on 32 vCPUs (Intel Xeon).", "Together these used 35 vCPU-hours."]}}